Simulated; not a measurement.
{"series": "Ni(tmeda)* → Ni(CH3N(CH3)CH2CHN(CH3)CH3)* + H* (tmeda is tetramethylethylenediamine, C6H16N2), on the clean faces of conductors", "what_changes": "the face", "about": "These values are gathered from the members' own records, and the series may have further members that aren't given here. A pair of members is compared in the methods that have both. The methods disagree on it if two put it in opposite orders, each by more than any stated margin, and it's otherwise too close to tell if one is within that margin. Signs are counted likewise. A percentage is null where the mean size is within the margin. Agreement between methods doesn't show that they're right.", "quantities": [{"quantity": "the reaction's energy, in eV", "methods_and_checks": ["Plane-wave PAW DFT. rev-vdW-DF2 made the structures and vibrations, from starts that learned potentials proposed, and r²SCAN+rVV10, optB88-vdW and RPBE are single points on those structures. optB88-vdW is close kin to rev-vdW-DF2, so their agreement shows little, and RPBE has no dispersion, so it binds large fragments too weakly. A star marks what is adsorbed. Each fragment is alone in its cell on a clean face, where a film that grows is crowded and rough. Energies are electronic, with no zero-point energy unless they say so. Against 9 binding energies of H, O and small molecules on Ru, Rh and Ir, derived from measurements, the mean absolute error was 0.33 eV (29% of the mean size) in rev-vdW-DF2, 0.49 (43%) in r²SCAN+rVV10, 0.33 (29%) in optB88-vdW and 0.29 (25%) in RPBE. In rev-vdW-DF2, all of them were too strong. RPBE's error is mostly that of NH₃ and two alkanes, which it binds too weakly or not at all. In rev-vdW-DF2, 7 differences between them of over 0.2 eV (0.61 on average) were 25% off, and 100% had the right sign. So rev-vdW-DF2 missed our pass mark (0.2 eV and 25%, with differences under 50% off and 85% right in sign). Trends between faces are barely tested. No measured case had a halogen, a precursor or a large ligand, or was on Mo or a compound. In all 26 whole reactions that were checked against tabulated enthalpies (of metal halides, carbonyls and RuO₄), all four methods put the way from the gaseous precursor to the film too far uphill, by a mean 1.6 to 1.9 eV a molecule (47% to 57% of the mean size). Their spread doesn't show this error, and how it's shared among the steps is unknown."], "members": [{"member": "Ni(111)", "rev-vdW-DF2": 0.45, "r²SCAN+rVV10": 0.65, "optB88-vdW": 0.51, "RPBE": 0.51}, {"member": "NiAl(100)", "rev-vdW-DF2": -0.44, "r²SCAN+rVV10": -0.51, "optB88-vdW": -0.49, "RPBE": -0.3}, {"member": "NiAl(110)", "rev-vdW-DF2": 0.34, "r²SCAN+rVV10": 0.28, "optB88-vdW": 0.41, "RPBE": 0.57}, {"member": "NiSi(010)", "rev-vdW-DF2": -0.49, "r²SCAN+rVV10": -0.65, "optB88-vdW": -0.46, "RPBE": -0.34}, {"member": "NiSi₂(111)", "rev-vdW-DF2": 0.06, "r²SCAN+rVV10": 0.03, "optB88-vdW": 0.05, "RPBE": 0.3}, {"member": "δ-Ni₂Si(100)", "rev-vdW-DF2": 0.33, "r²SCAN+rVV10": 0.31, "optB88-vdW": 0.45, "RPBE": 0.41}], "agreement": {"margin": 0.05, "all methods but RPBE": {"on_each_member's_sign": {"agree": 5, "disagree": 0, "too_close_to_tell": 1}, "on_each_pair's_order": {"agree": 13, "disagree": 0, "too_close_to_tell": 2}}, "all methods": {"on_each_member's_sign": {"agree": 5, "disagree": 0, "too_close_to_tell": 1}, "on_each_pair's_order": {"agree": 12, "disagree": 1, "too_close_to_tell": 2}}, "r²SCAN+rVV10 against rev-vdW-DF2": {"on_each_member's_sign": {"agree": 5, "disagree": 0, "too_close_to_tell": 1}, "on_each_pair's_order": {"agree": 13, "disagree": 0, "too_close_to_tell": 2}, "mean_difference": -0.0233, "mean_absolute_difference_as_percent_of_the_mean_size": 25.6, "mean_absolute_difference_in_changes_between_members_as_percent_of_their_mean_size": 27.1}, "optB88-vdW against rev-vdW-DF2": {"on_each_member's_sign": {"agree": 5, "disagree": 0, "too_close_to_tell": 1}, "on_each_pair's_order": {"agree": 13, "disagree": 0, "too_close_to_tell": 2}, "mean_difference": 0.0367, "mean_absolute_difference_as_percent_of_the_mean_size": 16.1, "mean_absolute_difference_in_changes_between_members_as_percent_of_their_mean_size": 15.3}, "RPBE against rev-vdW-DF2": {"on_each_member's_sign": {"agree": 6, "disagree": 0}, "on_each_pair's_order": {"agree": 12, "disagree": 1, "too_close_to_tell": 2}, "mean_difference": 0.15, "mean_absolute_difference_as_percent_of_the_mean_size": 42.7, "mean_absolute_difference_in_changes_between_members_as_percent_of_their_mean_size": 18.6}}}, {"quantity": "the barrier, as the rise from the reactants to the highest of them, the top and the products, in eV", "methods_and_checks": ["Plane-wave PAW DFT. rev-vdW-DF2 made the structures and vibrations, from starts that learned potentials proposed, and r²SCAN+rVV10, optB88-vdW and RPBE are single points on those structures. optB88-vdW is close kin to rev-vdW-DF2, so their agreement shows little, and RPBE has no dispersion, so it binds large fragments too weakly. A star marks what is adsorbed. Each fragment is alone in its cell on a clean face, where a film that grows is crowded and rough. Energies are electronic, with no zero-point energy unless they say so. Against 15 barriers of small molecules on Ru, Rh, Ir and NiAl, derived from measurements (three are those of functionals that match molecular beams, one of them RPBE), the mean absolute error was 0.41 eV (46% of the mean size) in rev-vdW-DF2, 0.50 (55%) in r²SCAN+rVV10, 0.35 (39%) in optB88-vdW and 0.16 (18%) in RPBE. On average rev-vdW-DF2 put the 7 from the gas 0.56 eV (77%) too low, the 5 splittings on the surface 0.29 eV (31%) too low and the 3 recombinations 0.28 eV (22%) too high. In rev-vdW-DF2, 29 differences between them of over 0.2 eV (0.87 on average) were 58% off, and 86% had the right sign. So rev-vdW-DF2 missed our pass mark (0.2 eV and 25%, with differences under 50% off and 85% right in sign). RPBE met it. Trends between faces are barely tested. No measured case had a halogen, a precursor or a large ligand, or was on Mo or a silicide. In all 26 whole reactions that were checked against tabulated enthalpies (of metal halides, carbonyls and RuO₄), all four methods put the way from the gaseous precursor to the film too far uphill, by a mean 1.6 to 1.9 eV a molecule (47% to 57% of the mean size). Their spread doesn't show this error, and how it's shared among the steps is unknown."], "members": [{"member": "Ni(111)", "rev-vdW-DF2": 1.49, "r²SCAN+rVV10": 1.69, "optB88-vdW": 1.56, "RPBE": 1.35}, {"member": "NiAl(100)", "rev-vdW-DF2": 1.1, "r²SCAN+rVV10": 1.08, "optB88-vdW": 1.19, "RPBE": 1.09}, {"member": "NiAl(110)", "rev-vdW-DF2": 1.14, "r²SCAN+rVV10": 1.19, "optB88-vdW": 1.22, "RPBE": 1.05}, {"member": "NiSi(010)", "rev-vdW-DF2": 1.26, "r²SCAN+rVV10": 1.46, "optB88-vdW": 1.28, "RPBE": 0.94}, {"member": "NiSi₂(111)", "rev-vdW-DF2": 1.4, "r²SCAN+rVV10": 1.42, "optB88-vdW": 1.39, "RPBE": 1.09}, {"member": "δ-Ni₂Si(100)", "rev-vdW-DF2": 1.1, "r²SCAN+rVV10": 1.13, "optB88-vdW": 1.25, "RPBE": 1.19}], "agreement": {"margin": 0.05, "all methods but RPBE": {"on_each_member's_sign": {"agree": 6, "disagree": 0}, "on_each_pair's_order": {"agree": 10, "disagree": 0, "too_close_to_tell": 5}}, "all methods": {"on_each_member's_sign": {"agree": 6, "disagree": 0}, "on_each_pair's_order": {"agree": 5, "disagree": 5, "too_close_to_tell": 5}}, "r²SCAN+rVV10 against rev-vdW-DF2": {"on_each_member's_sign": {"agree": 6, "disagree": 0}, "on_each_pair's_order": {"agree": 11, "disagree": 0, "too_close_to_tell": 4}, "mean_difference": 0.08, "mean_absolute_difference_as_percent_of_the_mean_size": 6.9, "mean_absolute_difference_in_changes_between_members_as_percent_of_their_mean_size": 55.9}, "optB88-vdW against rev-vdW-DF2": {"on_each_member's_sign": {"agree": 6, "disagree": 0}, "on_each_pair's_order": {"agree": 11, "disagree": 0, "too_close_to_tell": 4}, "mean_difference": 0.0667, "mean_absolute_difference_as_percent_of_the_mean_size": 5.6, "mean_absolute_difference_in_changes_between_members_as_percent_of_their_mean_size": 34.3}, "RPBE against rev-vdW-DF2": {"on_each_member's_sign": {"agree": 6, "disagree": 0}, "on_each_pair's_order": {"agree": 6, "disagree": 4, "too_close_to_tell": 5}, "mean_difference": -0.13, "mean_absolute_difference_as_percent_of_the_mean_size": 12.8, "mean_absolute_difference_in_changes_between_members_as_percent_of_their_mean_size": 101.0}}}]}